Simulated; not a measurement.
{"formula": "C2HK5N4", "space_group": "P4/ncc", "property": "lattice thermal conductivity", "of": {"temperature_K": 300}, "method": {"name": "the phonons' Boltzmann equation with three-phonon, four-phonon and isotope scattering, and wave-like tunnelling between branches, on forces from r²SCAN+rVV10", "program": "The DFT code, phono3py 4.13 and FourPhonon 1.3, with our own scripts for the force constants", "known_error": "In our tests near 300 K, some in PBEsol, crystals that were too anharmonic for this method or had imaginary modes came out at 0.3 to 4 times the measured value."}, "notes": ["An element's sites are numbered in the order in which the structure lists them.", "Wavevectors q are in the reciprocal axes of the conventional cell.", "The remaining notes are on the crystal's structure and ground state.", "The gap in r²SCAN+rVV10 is typically 20 to 30% too narrow, by our tests."], "caution": "Some of these results are doubtful; see the notes after them.", "structure": {"origin_choice": 2, "cell": {"a": 8.982, "c": 10.915}, "sites": [["K", "4c", 0.25, 0.25, 0.1509], ["K", "16g", 0.0442, 0.6453, 0.1019], ["C", "8f", 0.1037, 0.8963, 0.25], ["N", "16g", 0.0551, 0.6532, 0.8478], ["H", "4c", 0.25, 0.25, 0.4023]], "relaxed_in": "r²SCAN+rVV10", "starting_structure": "a measured one from the Crystallography Open Database"}, "values": {"conductivity_W_per_m_K": null}, "ground_state": {"method": "r²SCAN+rVV10", "program": "dft", "energy_above_hull_meV_per_atom": 0, "magnetic_order": "none"}, "notes_on_the_results": {"notes": ["The conductivity isn't settled, since the calculation gives its phonons a mean width of 8.4% of their frequencies, which is too wide for the method, whose limit is 8%. That width may be the method's error, since the crystal has stiff bonds, with phonons up to 2075 cm⁻¹, and where such bonds swing, as in a molecular ion, this method can overstate four-phonon scattering. Without four-phonon scattering, whose calculated rates are unsure once they are so high, the mean width would be 2.8%. The fitted force constants give no imaginary phonon.", "The solution itself came to 1.09 W/(m K), as a mean over directions. That and the figures below may be far off, and count as no values. In our tests, crystals that were too anharmonic mostly came out at 0.4 to 0.9 times their measured conductivities, but CuI at 4 times. The force constants were fitted to the forces in 30 randomly displaced supercells, with Born charges found by perturbation theory with r²SCAN.", "By direction, the solution came to 1.04 W/(m K) in the plane of a and b, and 1.19 along c.", "The heat capacity is 1.71 MJ/(m³ K). In displacements as large as classical thermal motion's, the cubic forces are 20% of the harmonic ones. The strongest bonds set that figure, which says little of a loosely held atom. Over all the modes, most of which carry little heat, the phonons' widths are on average 8.4% of their frequencies, and would be 2.8% without four-phonon scattering. Four-phonon collisions make 43% of the scattering of those that carry the heat.", "Half of the heat is carried by phonons below 48 cm⁻¹, and nine tenths below 132, in a spectrum that reaches 2075 and whose widest gap runs from 1271 to 1993. Half is carried by free paths of over 6.1 nm, in modes that hold 0.95% of the heat capacity. Half is carried by phonons that are faster than 2.2 km/s, and half by those that live longer than 2.6 ps. These medians follow whichever modes still carry the heat, so more scattering can raise them.", "By frequency, in steps of 20 cm⁻¹ from zero, the shares of the heat are 10, 34, 24, 10, 4, 6, 6, 3 and 0%, with 5% above 180. By branch, counted from the lowest at each wavevector, the first 6 carry 28, 17, 10, 7, 5 and 2%, and the other 138 together 29%.", "These are the 8 modes with the largest shares of the heat on this mesh of 75 wavevectors, each with its number of equivalent wavevectors, its frequency, speed and lifetime, and their joint share: branch 1 at q = (1/5, 0, 0), ×4, 17 cm⁻¹, 2.2 km/s, 32 ps, 9.9%; branch 3 at q = (1/5, 0, 0), ×4, 37 cm⁻¹, 4.5 km/s, 5.5 ps, 7.2%; branch 1 at q = (1/5, 1/5, 0), ×4, 23 cm⁻¹, 2.1 km/s, 20 ps, 5.5%; branch 2 at q = (1/5, 0, 0), ×4, 20 cm⁻¹, 2.6 km/s, 9.1 ps, 4.2%; branch 4 at q = (1/5, 1/5, 0), ×4, 51 cm⁻¹, 4.5 km/s, 3.4 ps, 4.2%; branch 2 at q = (1/5, 0, 1/3), ×8, 36 cm⁻¹, 2.9 km/s, 3.1 ps, 3.8%; branch 5 at q = (1/5, 0, 1/3), ×8, 57 cm⁻¹, 3.7 km/s, 1.6 ps, 3.3%; branch 1 at q = (1/5, 0, 1/3), ×8, 30 cm⁻¹, 2.4 km/s, 3.5 ps, 3.0%. The modes nearest Γ also stand for the longer waves that the mesh misses, so their shares, and those of the lowest frequencies, depend on the mesh. The four-phonon rates are sampled at random, so the lifetime and share of a mode that is scattered mostly that way can be far off.", "It would be 57% higher without four-phonon scattering, 1% higher with one isotope of each element, and the same by relaxation times, which treat every collision as resisting the flow. Tunnelling between modes gives 45% of it, or 0.50 W/(m K), which is left out of the shares of the heat above. Our own correction for the longest sound waves, which phono3py's mesh samples poorly, gives 10% of the conductivity. In grains of 100 nm, whose walls scatter every phonon, it is 1.01 W/(m K), or 93% as much. That includes 0.50 W/(m K) of tunnelling, which was calculated again with the walls' scattering added to the modes' widths. Of the heat in those grains, tunnelling aside, half is carried below 51 cm⁻¹ and nine tenths below 137, and the lowest three branches carry 51%. With tunnelling, the conductivity within such a grain is 0.93 W/(m K) along a, 0.93 along b and 1.16 along c. Tunnelling isn't calculated again for the mean values without four-phonon scattering and with one isotope of each element, but is held at 0.50 W/(m K).", "By the fitted force constants, the lowest optical mode at Γ is 50 cm⁻¹, moving the atoms mostly along c, with 64% of its kinetic energy on K (64% on K2) and 26% on N; and the lowest mode of the waves that double the cell, at Z, is 33 cm⁻¹, moving the atoms mostly perpendicular to c, with 71% of its kinetic energy on K (59% on K2 and 13% on K1) and 21% on N. Under 40 cm⁻¹ the fit can be off by tens of cm⁻¹, and can hide a weak instability. A mode can be low because its atoms are heavy, so these shares needn't show which atom is held most loosely.", "At 300 K its phonons are strongly damped. Heat then also shifts their frequencies, which is left out, and can change the value by a third or more. The widths and the four-phonon share may be too high, and the conductivity too low, since the crystal has stiff bonds, with phonons up to 2075 cm⁻¹, and where such bonds swing, as in a molecular ion, this method can overstate four-phonon scattering. Hydrogen's zero-point motion is large, and its effect on the force constants is left out. In our test, r²SCAN gave LiH 1.5 times its measured conductivity, and NaH 3 times a pressed pellet's.", "A separate calculation of its harmonic spectrum, by frozen waves, found no imaginary mode at its own wavevectors."]}, "run_times": {"this_property": ["Drawing of randomly displaced supercells: 4 s on 4 vCPUs (AMD EPYC).", "r²SCAN+rVV10 single point, 34 runs: from 12 s (144 atoms, 1 k-point) to 47 s (240 atoms, 2 k-points) on 16 vCPUs (AMD EPYC), summing to 15 min.", "r²SCAN DFPT permittivity and Born charges with their ground state (48 atoms, 3×3×3 k-mesh, further k-points of its own for the field's response): 31 s on 16 vCPUs (AMD EPYC).", "phono3py and FourPhonon, phonon Boltzmann transport with three-phonon scattering and randomly sampled four-phonon processes, after a fit of force constants to given forces (48 atoms, 75 three-phonon q-points): 4.8 min on 16 vCPUs (AMD EPYC).", "Together these used 5.5 vCPU-hours."]}}